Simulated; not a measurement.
{"formula": "Lu3TaO7", "space_group": "C222_1", "property": "band gap", "method": {"name": "HSE06, without phonons or spin–orbit coupling, but for the values that name the coupling", "program": "dft"}, "notes": ["The change that spin–orbit coupling makes to the gap is from HSE06 made self-consistent with it.", "Coordinates of k are in the reciprocal axes of the conventional cell."], "structure": {"cell": {"a": 7.437, "b": 10.325, "c": 7.306}, "sites": [["Lu", "4a", 0.0393, 0, 0], ["Lu", "8c", 0.2321, 0.2675, 0.7595], ["Ta", "4a", 0.5028, 0, 0], ["O", "4b", 0, 0.1291, 0.25], ["O", "4b", 0, 0.5727, 0.25], ["O", "4b", 0, 0.8596, 0.25], ["O", "8c", 0.1794, 0.3698, 0.0477], ["O", "8c", 0.2075, 0.3763, 0.475]], "relaxed_in": "r²SCAN", "starting_structure": "a calculated one from the Materials Project"}, "values": {"band_gap_eV": 5.05, "gap_type": "indirect", "valence_top_at": "zone-boundary point k = (0, 1, 0)", "conduction_bottom_at": "Γ", "least_direct_gap_eV": 5.19, "least_direct_gap_at": "zone-boundary point k = (0, 1, 0)", "band_gap_with_spin_orbit_eV": 5.0, "least_direct_gap_with_spin_orbit_eV": 5.14}, "ground_state": {"method": "r²SCAN", "program": "dft", "energy_above_hull_meV_per_atom": 14, "band_gap_eV": 3.82, "band_gap_with_spin_orbit_eV": 3.69, "magnetic_order": "none"}, "notes_on_the_results": {"notes": ["The remaining notes are on the crystal's structure and ground state.", "Another structure of this formula, one built by analogy with a form of Er₃TaO₇, in space group P-1, lies 6 meV per atom below the crystal."], "on_the_method": {"known_error": "In our tests on 35 oxides of early transition metals to which it gave over 4 eV, HSE06's gap was always wider than the measured one, mostly an edge of absorption, by 1.0 eV on average."}}, "run_times": {"this_property": ["HSE06 single point with band energies, 2 runs (22 atoms, 3×3×3 k-mesh, bands at 2 k-points): 26 to 41 s each on 16 vCPUs.", "HSE06+SOC single point with band energies (22 atoms, 3×3×3 k-mesh, bands at 2 k-points): 4.8 min on 16 vCPUs (AMD EPYC).", "Together these used 94 vCPU-minutes."]}}